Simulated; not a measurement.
{"formula": "MgZn3S4", "space_group": "Pm", "property": "Seebeck coefficient against doping and temperature", "of": {"carriers": "holes"}, "method": {"name": "Boltzmann equation at a constant relaxation time, on r²SCAN's bands with spin–orbit coupling", "program": "The DFT code and BoltzTraP2 26.3.1", "known_error": "In our only tests with gaps over 1 eV in r²SCAN, on three oxides and TiCoSb, whose gaps reach 2.2 eV, it fell short of all 14 measured coefficients, typically by a third."}, "notes": ["BoltzTraP2 interpolated the bands from 175 k-points that symmetry leaves distinct, and misses further points near the edges by about 1 meV.", "Each mass is that of one parabolic band with as many holes and the same conductivity or Seebeck coefficient.", "The values without an axis are for grains of all orientations side by side. In so low a symmetry the axes are the conductivity's principal ones, which are found anew at each doping and temperature.", "While one sign of carrier conducts, the coefficient depends on how the relaxation time changes with energy, and not on its length. The second set of values has scattering in proportion to the density of states, which in doped crystals missed measurements by more, nearly always falling short, and sometimes had the wrong sign.", "Doping only moves the Fermi level in the static crystal's bands, which is crude at 10²¹ per cm³. Phonon drag and polarons are left out, and whether the crystal can be so doped or so heated isn't calculated.", "The remaining notes are on the crystal's structure and ground state.", "The gap in r²SCAN is typically 20 to 30% too narrow, by our tests."], "caution": "Some of these results are doubtful; see the notes after them.", "structure": {"cell": {"a": 6.308, "b": 3.856, "c": 6.694, "beta": 90.03}, "sites": [["Mg", "1a", 0, 0, 0], ["Zn", "1a", 0.4992, 0, 0.6632], ["Zn", "1b", 0.4993, 0.5, 0.17], ["Zn", "1b", 1, 0.5, 0.5004], ["S", "1a", 0.1276, 0, 0.6577], ["S", "1a", 0.6125, 0, 0.9988], ["S", "1b", 0.1301, 0.5, 0.1768], ["S", "1b", 0.6271, 0.5, 0.5006]], "relaxed_in": "r²SCAN", "starting_structure": "a calculated one from the Alexandria database"}, "values": {"net_doping_per_cm3": [1e+18, 1e+19, 1e+20, 1e+21], "seebeck_coefficient_microvolt_per_K": {"300 K": [576, 381, 202, 75], "600 K": [692, 494, 301, 132], "900 K": [750, 552, 356, 171]}, "seebeck_coefficient_with_scattering_by_density_of_states_microvolt_per_K": {"300 K": [480, 288, 130, 47], "600 K": [610, 413, 227, 88], "900 K": [680, 482, 289, 123]}, "seebeck_coefficient_by_axis_microvolt_per_K": {"best conducting": {"300 K": [561, 366, 192, 74], "600 K": [685, 487, 295, 132], "900 K": [748, 550, 354, 174]}, "second": {"300 K": [584, 387, 203, 73], "600 K": [691, 493, 299, 129], "900 K": [746, 548, 351, 166]}, "third": {"300 K": [593, 396, 215, 79], "600 K": [704, 506, 311, 134], "900 K": [757, 558, 361, 173]}}, "conductivity_over_relaxation_time_1e18_per_ohm_m_s": {"300 K": [0.021, 0.21, 2.0, 20], "600 K": [0.02, 0.2, 2.0, 20], "900 K": [0.02, 0.2, 2.0, 20]}, "conductivity_over_relaxation_time_by_axis_1e18_per_ohm_m_s": {"best conducting": {"300 K": [0.026, 0.26, 2.4, 22], "600 K": [0.023, 0.23, 2.3, 22], "900 K": [0.022, 0.22, 2.2, 22]}, "second": {"300 K": [0.02, 0.2, 2.0, 20], "600 K": [0.02, 0.2, 2.0, 20], "900 K": [0.019, 0.19, 1.9, 19]}, "third": {"300 K": [0.016, 0.16, 1.6, 19], "600 K": [0.017, 0.17, 1.8, 19], "900 K": [0.018, 0.18, 1.8, 18]}}, "fermi_level_below_the_valence_band_top_eV": {"300 K": [-0.1, -0.04, 0.03, 0.17], "600 K": [-0.27, -0.15, -0.02, 0.16], "900 K": [-0.46, -0.28, -0.1, 0.13]}, "conductivity_mass_in_electron_masses": {"300 K": [1.4, 1.4, 1.4, 1.4], "600 K": [1.4, 1.4, 1.4, 1.4], "900 K": [1.4, 1.4, 1.4, 1.4]}, "seebeck_mass_in_electron_masses": {"300 K": [1.9, 1.9, 2.1, 2.6], "600 K": [2.3, 2.3, 2.4, 2.5], "900 K": [2.4, 2.4, 2.4, 2.5]}, "highest_power_factor_over_relaxation_time_1e10_W_per_m_K2_s": {"300 K": 12, "600 K": 35, "900 K": 57}, "doping_at_that_power_factor_per_cm3": {"300 K": 7e+20, "600 K": 1e+21, "900 K": 1e+21}, "seebeck_coefficient_at_that_power_factor_microvolt_per_K": {"300 K": 93, "600 K": 132, "900 K": 171}, "with_a_coefficient_of_at_least_100_microvolt_per_K": {"highest_power_factor_over_relaxation_time_1e10_W_per_m_K2_s": {"300 K": 12}, "doping_at_that_power_factor_per_cm3": {"300 K": 6e+20}, "seebeck_coefficient_at_that_power_factor_microvolt_per_K": {"300 K": 100}}, "gap_of_these_bands_eV": 2.93}, "ground_state": {"method": "r²SCAN", "program": "dft", "energy_above_hull_meV_per_atom": 19, "magnetic_order": "none"}, "notes_on_the_results": {"notes": ["The bands have a gap of 2.93 eV, against a gap of 2.94 eV without spin–orbit coupling.", "Within 0.3 eV of their top, the valence bands have maxima at Γ (one valley), at Γ (one valley, 0.03 eV lower) and at Γ (one valley, 0.09 eV lower).", "The highest power factor is sought among the dopings of 10¹⁷ to 10²¹ per cm³ that give the coefficient the carriers' own sign, and leave the Fermi level within 0.5 eV of the gap. At 600 and 900 K it is still rising at one of those limits. At 300 K its coefficient is under 100 μV/K in size, so the carriers' own conduction of heat would leave a poor thermoelectric."]}, "run_times": {"this_property": ["r²SCAN+SOC single point with band energies, 3 runs (8 atoms, 54 k-points): from 10 s (bands at 47 k-points) to 17 s (bands at 78 k-points) on 16 vCPUs (AMD EPYC), summing to 39 s.", "BoltzTraP2, band interpolation and Boltzmann transport (8 atoms, 18 bands, 175 irreducible k-points): 7 s on 4 vCPUs (Intel Xeon).", "BoltzTraP2, band interpolation and search for valleys (8 atoms, 18 bands, 175 irreducible k-points): 3 s on 4 vCPUs (Intel Xeon).", "Together these used 11 vCPU-minutes."]}}